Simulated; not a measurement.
{"formula": "CaMn2AsO4", "space_group": "C2", "property": "altermagnetism and spin splitting", "method": {"name": "r²SCAN+U (U = 1.7 eV on Mn)", "program": "dft", "known_error": "Its classing of a given order agreed with a second analysis for all 137 antiferromagnets in our tests, so it is as sure as the calculated order and structure."}, "notes": ["The remaining notes are on the crystal's structure and ground state.", "In our tests on oxides, the gap in r²SCAN with a U missed measured ones by 0.5 eV on average, and was about as often too wide as too narrow.", "r²SCAN+U can choose the wrong magnetic order, or give one to a crystal that really has none."], "values": {"is_altermagnet": false, "largest_spin_moment_within_a_sphere_μB": 4.07, "best_other_order_less_best_altermagnet_meV_per_magnetic_atom": -17}, "structure": {"cell": {"a": 8.593, "b": 9.77, "c": 6.273, "beta": 124.76}, "sites": [["Ca", "4c", 0.2481, 0, 0.2799], ["Mn", "4c", 0.015, 0.7102, 0.2649], ["Mn", "4c", 0.1924, 0.4115, 0.1615], ["As", "4c", 0.0659, 0.2069, 0.7438], ["O", "4c", 0.0206, 0.4953, 0.2598], ["O", "4c", 0.0864, 0.0256, 0.8149], ["O", "4c", 0.196, 0.7312, 0.6669], ["O", "4c", 0.1983, 0.7614, 0.1526]], "relaxed_in": "r²SCAN+U (U = 1.7 eV on Mn)", "starting_structure": "a calculated one from the Alexandria database"}, "ground_state": {"method": "r²SCAN+U", "program": "dft", "energy_above_hull_meV_per_atom": 163, "magnetic_order": "antiferromagnetic"}, "notes_on_the_results": {"notes": ["In the calculated order, spins are opposed in all of the Mn2–Mn2 pairs at 2.72 Å and in none of the Mn1–Mn1 pairs at 3.10 Å. An element's sites are numbered as they come in the structure. The real crystal's pattern can be another.", "It isn't an altermagnet, since a translation takes one spin's atoms to the other's, which makes the two spins' bands the same at every k-point. Of the orders that were searched, the best altermagnet lies 17 meV per Mn higher. That compares the best order of each sort on the structure and k-points of the search's rougher runs, and so leaves out what each gains by relaxing.", "The remaining notes are on the crystal's structure and ground state.", "The crystal's relaxation began in space group C2/c with 16 atoms in the primitive cell, and didn't keep that symmetry."]}}